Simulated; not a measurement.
{"formula": "Gd3Ga5O12", "space_group": "Ia-3d", "property": "a calculation that gave no result", "of": {"calculation": "magnetocrystalline anisotropy", "settings": {"functional": "r2SCAN", "self-consistent": true}}, "method": {"name": "magnetocrystalline anisotropy, for the crystal as relaxed in r²SCAN", "program": "dft"}, "notes": ["The remaining notes are on the crystal's structure and ground state.", "The gap in r²SCAN is typically 20 to 30% too narrow, by our tests.", "r²SCAN can choose the wrong magnetic order, or give one to a crystal that really has none."], "caution": "The crystal's structure or ground state is in some doubt; see the notes after the results.", "structure": {"cell": {"a": 12.376}, "sites": [["Gd", "24c", 0.125, 0, 0.25], ["Ga", "16a", 0, 0, 0], ["Ga", "24d", 0.375, 0, 0.25], ["O", "96h", 0.0286, 0.0539, 0.6493]], "relaxed_in": "r²SCAN", "starting_structure": "a measured one from the Crystallography Open Database"}, "ground_state": {"method": "r²SCAN", "program": "dft", "energy_above_hull_meV_per_atom": 0, "magnetic_order": "antiferromagnetic", "kind_of_order_is_decided_in_this_method": false}, "notes_on_the_results": {"notes": ["The anisotropy is not settled, since the spins' response to spin–orbit coupling comes out unstable. An unstable response may be the method's fault, or the calculated collinear order may be no minimum.", "The remaining notes are on the crystal's structure and ground state.", "The magnetic order is undecided, since the lowest states are too close to rank with confidence.", "The gap depends on the order: in r²SCAN and on the same k-points, another state, with a net moment of 7.0 μB per formula unit, has a gap that is 0.07 eV narrower."]}, "run_times": {"this_calculation": ["r²SCAN single point with force-theorem magnetic anisotropy, stopped by an error, 2 runs (80 atoms, 3×3×3 k-mesh, spin-polarised): 10 to 11 min each on 16 vCPUs (AMD EPYC).", "r²SCAN single point with force-theorem magnetic anisotropy, stopped by an error (80 atoms, 3×3×3 k-mesh, spin-polarised): 9.8 min on 32 vCPUs (AMD EPYC).", "Together these used 11 vCPU-hours."]}}